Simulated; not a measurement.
{"film": "Rh", "face": "Rh(211)", "precursor": "Rh(EtCp)(cod)", "co_reactants": ["HCOOH"], "abbreviations": {"EtCpH": "1-ethylcyclopentadiene, C7H10", "EtCp": "ethylcyclopentadienyl, C7H9", "cod": "1,5-cyclooctadiene, C8H12"}, "about": "A calculated cycle of thermal atomic layer deposition (ALD), in growth on one face of the film itself, so it says nothing of nucleation on another material. Its values are calculated, and use a measurement only where they say so. The precursor and the process may never have been tried, and volatility wasn't calculated. * marks an adsorbed species, (g) a gas and (s) a solid. Formulas show which atoms are joined, and no multiple bonds.", "caveat": "In rev-vdW-DF2's tests of this slab with Cl, CO and an adatom, a finer k-mesh than the energies' moved an energy of adsorption by up to 0.02 eV (1.3%), a wider cell (where the site was the same) by 0.006 eV (0.4%), and more held layers by 0.03 eV (1.7%), where the percentages are of those energies' mean size. The clean slab has no moment in rev-vdW-DF2, but r²SCAN+rVV10 has a magnetic state that is 2 meV an atom lower, which isn't used.", "series": ["Thermal ALD on Rh(211) with HCOOH, in which the metal's precursor changes", "Thermal ALD on Rh(211) from Rh(EtCp)(cod), in which the co-reactant changes", "Thermal ALD from Rh(EtCp)(cod) and HCOOH, in which the film or its face changes"], "conditions": "Rh(EtCp)(cod) at 10 Pa for 2 s, then HCOOH at 100 Pa for 10 s, each followed by 5 s in vacuum.", "method": {"slab": "The slab was cut from the crystal at rev-vdW-DF2's lattice (a = 3.811 Å), and is 8.4 Å thick, with its lowest 50% of atoms held. It has (111) terraces three atoms wide, between (100) steps.", "dft": "Plane-wave PAW DFT in our DFT code. Each adsorbed fragment and each step was calculated alone on a slab about 11 to 14 Å wide. Learned potentials proposed poses and paths, and rev-vdW-DF2 gave the structures and the adsorbates' harmonic vibrations. r²SCAN+rVV10, optB88-vdW and RPBE are single points on those. optB88-vdW is close kin to rev-vdW-DF2, so their agreement shows little. RPBE has no dispersion, and can leave a molecule unbound on those structures, which acts as a false barrier to its landing, so its kinetics means little for bulky precursors.", "network": "The steps were listed by rule: the loss of each ligand, the scissions of small fragments, chosen transfers of H and of ligands, and the ways to volatile products. A step outside that list may be faster. A metal complex or silane that any of our cycles doses is taken only in the pose in which it lands, even where a step makes it on the face. Some have a form that is lower by 0.2 to about 2 eV, so such a step can be far too slow. A larger ligand breaks down only by the one or two routes that a rough search with the learned potential PET-MAD found easiest, and takes H in one order. That choice matters: for one Ru precursor, adding other cycles' carbon fragments cut the growth 7 to 600 times, and the precursor's own deposition thousands of times.", "rates": "Harmonic transition-state theory, on the adsorbates' own modes less a saddle's lowest, with those under 50 cm⁻¹ raised to that, and ideal gases with their full entropy. There's no tunnelling, and equivalent paths count once. Diffusion and a molecule's landing in its adsorbed state are assumed to have no barrier. An atom joins or leaves a solid, with no barrier, as a bare adatom. On a flat face a lone one usually lies well above the solid, so the last ligand may leave more easily at a real step or island. A metal atom can also do so with one of the face's O, as at a kink, and in a further run with one halogen. Either can give etching, which may or may not be real. Where DFT's layers of a compound film's own elements, or of Al or Zn, gather into islands, atoms also pass straight between those and the solids, which can speed etching as well as growth, though a step's values are a lone adatom's. Other atoms first have to leave theirs.", "simulation": "Our own mean-field rate equations, with 15 sites a nm² and nothing fitted to measurements, ran from the clean face for up to 100 cycles. Residues can go on building up for thousands, so even a growth that isn't marked as still changing may later fall, or stop. By-products never return, one with a metal, Si or B but no C or H leaves no faster than its vapour pressure in that functional allows (where it isn't also a reactant, and the calculated solids and 100 Pa of O2 can make it up; RPBE's is often many powers of ten above the others', and can give false etching), and the face keeps its structure. In a cycle, residues stay on top and block the face, and a solid that their chemical potentials favour is only noted. The precursor was also run by itself, on the steps that all its cycles on this face share, and once more with its metal's carbides, nitrides, oxides and phosphides free to grow and one atomic layer of the film within reach. Any carbon of its own can also become graphite, with no barrier, in a third such run, and in no other. In those three its own O, and its N except on a nitride, are crowded as its other fragments are. No other solid has a surface of its own, so the model can miss the growth of an oxide that ends a real window. The cycles ended sooner only where they repeated exactly, or were very slow to integrate. Any others are marked as still changing if their deposit varied by over 5% plus 0.005 atoms a nm² in the last 30, unless they swing. A swing's mean can depend on the time steps. Bare foreign adatoms that are under 1e-20 a site name no solid, unless the face also holds islands of them, or bare carbon chains.", "crowding": "A fragment's binding weakens as in DFT's layers of it, or of one with the same two or more atoms other than H, and steeply beyond the densest, which a small cell can make too sharp for a large ligand. Any other, and NH3, is raised by the layer's spreading pressure times its van der Waals footprint, and if it's volatile by at most its binding. Any attraction in DFT's layers is left out, unless single atoms gather into islands. A gas with a calculated vapour pressure counts as volatile above 1e-4 Pa, a sharp switch that can itself start or stop the growth. Only this cycle's own layers lend their curves, so another cycle on this face may crowd the same fragment differently. A molecule that may lie on top of the layer takes almost no room, so one that evaporates slowly can pile up past a layer. A metal complex's saddle is raised as its reactants are, and any other by the mean of its two sides. There are no hydrogen bonds between unlike species, so NH3 and H2O are hindered too much. In 5678 of our rev-vdW-DF2 calculations of a fragment or a saddle in a layer of another, made after this rule was chosen, the mean rise was 0.52 eV, and 0.80 eV by this rule, whose mean error was 0.50 eV (77% of the rises' mean size). 40% of those layers were of O, CO, Cl or F, and 75% on pure metals. A full layer can jam, since a step's products need their whole size in it, which can give a false lack of growth. Growth can be very sensitive to those sizes: making one residue 7% smaller cut one cycle's a hundredfold, and giving fragments that differ only in H their own sizes, in place of one, moved some onsets by over 200 K, in several functionals alike. The model also assumes that H crowds only H, that bare metal atoms crowd only each other, that a co-reactant's own O, N, halogen, Si, B, Al or Zn species crowd only each other (but for O beside a halide or oxide precursor), and that all the rest crowd each other. In DFT's layers those groups do crowd each other. The assumption stands in for a real layer's defects and for reactions on top of it, so the groups' amounts can add up to more than a real face holds. One further run has a single group. Where a layer was calculated in two cells, and its lone fragment binds more strongly in the wider one than in the narrower, that gain is left out, as is any smaller repulsion."}, "checks_against_measurements": ["This model missed our pass mark against published processes (70% of each outcome right, and temperatures within 50 K, better than guessing their median and 75% in order). So did an earlier version, whose cases guided its changes. It ran at its own doses, on flat faces, and is fitted to no case, but wasn't built blind to any. Growth counted, self-limited or not, at any temperature that the paper tried, unless one foreign solid stayed favoured. The figures are rev-vdW-DF2's. Its new cases are too few for a pass. Of 6 processes that grew the metal, it grew it in 3, but all of those are just old cases with one more dose. In 6 that grew an oxide or a nitride, it grew no metal, but nothing else either. For 7 precursors, its temperatures of decomposition were a mean 219 K from the published ones (42% of the absolute temperature; +162 K with its sign), or 120 K (23%; +40 K) if their carbon can become graphite, against 85 K for guessing their median. Many of the published ones are only upper bounds, and one is disputed. On the old cases, which are no test of the changes, it grew the metal in 19 of the 24 that did (RPBE in 4, and rev-vdW-DF2 in 2 if every adsorbate crowds every other), and wrongly in 3 of the 11 that didn't. It was off by 78 K (16%; +58 K) in 18 lowest reported temperatures of growth, against 47 K for guessing, and by 267 K (50%; +255 K) in 8 of decomposition, or 126 K (24%; +37 K) with graphite, against 86 K. Temperatures outside 50 to 650 °C count as those ends, and without graphite 9 of the 15 precursors didn't decompose below 650 °C. Most of the processes that grew the metal burn the ligands of Ru, Rh or Ir, and none confirms the model's growth from a chloride, or of a silicide or an aluminide.", "Against the tabulated enthalpies of 26 whole reactions of 12 precursors (halides, carbonyls and RuO₄), for each molecule of precursor, the mean absolute error was 1.57 eV (47% of the mean size) in rev-vdW-DF2, 1.59 (47%) in r²SCAN+rVV10, 1.94 (57%) in optB88-vdW and 1.76 (52%) in RPBE. Every one was too far uphill in every method, so the methods' spread doesn't show this error. VASP repeated three of them in all but RPBE, and was a further 0.05 to 0.36 eV uphill (2% to 13% of the error). In rev-vdW-DF2, 93 differences between them of over 0.3 eV (5.1 on average) were 15% off, and 95% had the right sign. So rev-vdW-DF2 missed our pass mark (0.5 eV and 15%). For 3 that burn two precursors' ligands, the mean absolute error was 5.53 eV (8.9% of the mean size) in rev-vdW-DF2, 4.46 (7.1%) in r²SCAN+rVV10, 5.67 (9.1%) in optB88-vdW and 4.88 (7.8%) in RPBE. So rev-vdW-DF2 missed our pass mark (the same).", "Against 15 barriers of small molecules on Ru, Rh, Ir and NiAl, derived from measurements (three are those of functionals that match molecular beams, one of them RPBE), the mean absolute error was 0.41 eV (46% of the mean size) in rev-vdW-DF2, 0.50 (55%) in r²SCAN+rVV10, 0.35 (39%) in optB88-vdW and 0.16 (18%) in RPBE. On average rev-vdW-DF2 put the 7 from the gas 0.56 eV (77%) too low, the 5 splittings on the surface 0.29 eV (31%) too low and the 3 recombinations 0.28 eV (22%) too high. In rev-vdW-DF2, 29 differences between them of over 0.2 eV (0.87 on average) were 58% off, and 86% had the right sign. So rev-vdW-DF2 missed our pass mark (0.2 eV and 25%, with differences under 50% off and 85% right in sign). RPBE met it. Trends between faces are barely tested. No measured case had a halogen, a precursor or a large ligand, or was on Mo or a silicide.", "Against 9 binding energies of H, O and small molecules on Ru, Rh and Ir, derived from measurements, the mean absolute error was 0.33 eV (29% of the mean size) in rev-vdW-DF2, 0.49 (43%) in r²SCAN+rVV10, 0.33 (29%) in optB88-vdW and 0.29 (25%) in RPBE. In rev-vdW-DF2, all of them were too strong. RPBE's error is mostly that of NH₃ and two alkanes, which it binds too weakly or not at all. In rev-vdW-DF2, 7 differences between them of over 0.2 eV (0.61 on average) were 25% off, and 100% had the right sign. So rev-vdW-DF2 missed our pass mark (0.2 eV and 25%, with differences under 50% off and 85% right in sign). Trends between faces are barely tested. No measured case had a halogen, a precursor or a large ligand, or was on Mo or a compound."], "this_network": {"fragments": 106, "steps": {"with a saddle": 146, "with no saddle on their lowest proposed path": 1}, "layers": 13}, "how_steps_are_given": "Each functional's list is the reaction energy and the barrier (electronic, in eV), and log10 of the rate constant per second at 200, 300 and 400 °C. All are for the bare face, and count from reactants that lie apart, so crowding changes them. A rate is the constant times each reactant's coverage, and a landing's is for one site at its dose's pressure. The bonds and the prefactor are rev-vdW-DF2's, and the prefactor goes with the electronic barrier at 300 °C. The lists of fastest steps rank only scissions, chosen transfers and desorption, and not additions or most other reverse steps, which may be faster.", "cycle": {"simulation": "rev-vdW-DF2's at 375 °C", "outcome": "self-limited growth", "its last cycle's balance for each Rh atom, to two figures, without traces but with side reactions, which an endless supply of gas can make huge": "Rh(EtCp)(cod)(g) + 71000 HCOOH(g) → Rh(s) + 18000 CO2(g) + 53000 CO(g) + 18000 H2(g) + 53000 H2O(g)", "route": "One closed route along that cycle's net flows, for one unit of Rh. Others run beside it, so its net reaction needn't be the balance.", "net": {"reaction": "Rh(EtCp)(cod)(g) + 30 HCOOH(g) → Rh(s) + 45 CO(g) + 51/2 H2(g) + 15 H2O(g)", "electronic energy, and free energy at 200, 300 and 400 °C with each gas at 1 bar, in eV": {"rev-vdW-DF2": [49.79, 4.92, -2.81, -10.56], "r²SCAN+rVV10": [53.71, 8.84, 1.11, -6.64], "optB88-vdW": [46.27, 1.4, -6.33, -14.08], "RPBE": [40.89, -3.98, -11.71, -19.46]}, "agreement": "The functionals disagree on the sign at 300 °C, where they differ by up to 12.82 eV, or 234% of its mean size.", "by_other_methods": {"about": "Enthalpy at 298 K, partly from measurement. The gases and the solid's free atoms are in each method, in Gaussians, with rev-vdW-DF2's vibrations. The atoms condense by their elements' measured enthalpies of sublimation (CRC Handbook, 2000), and a compound forms from its elements in rev-vdW-DF2. It has no spin–orbit coupling, whose lowering of a heavy atom would put deposition further downhill. No rate or simulation uses it. Against the tabulated enthalpies of 12 reductions of gaseous halides and oxides by H₂, the mean absolute error was 0.46 eV (20% of the mean size) in ωB97M-V, 0.55 (23%) in ωB97M(2) and 0.35 (15%) in CCSD(T). So ωB97M-V missed our pass mark (0.5 eV and 15%). On the 26 reactions by which the slabs' methods were checked, the mean absolute error was 0.72 eV (21% of the mean size) in ωB97M-V, 0.85 (25%) in ωB97M(2) and 0.32 (9.4%) in CCSD(T). On the 3 that burn ligands, the mean absolute error was 1.68 eV (2.7% of the mean size) in ωB97M-V, 1.68 (2.7%) in ωB97M(2) and 0.32 (2.1%) in CCSD(T) (on the 1 that gave a value). No scored case had Rh or Ir.", "enthalpy_at_25_°C_eV": {"CCSD(T)": 25.69, "ωB97M-V": 29.1, "ωB97M(2)": 28.2}}}, "doses": [{"dose": "Rh(EtCp)(cod)", "sum": "Rh(EtCp)(cod)(g) → Rh(s) + 3 CCHCHCC* + 15/2 H2(g)", "steps": [{"step": "Rh(EtCp)(cod)(g) → Rh(EtCp)(cod)*", "rev-vdW-DF2": [-3.24, 0.0, 3.7, 3.6, 3.6], "r²SCAN+rVV10": [-3.89, 0.0, 3.7, 3.6, 3.6], "optB88-vdW": [-3.16, 0.0, 3.7, 3.6, 3.6], "RPBE": [0.31, 0.31, -4.7, -4.2, -3.9]}, {"step": "Rh(EtCp)(cod)* → Rh(cyclo[CH2CH2CHCHCH2CHCHCH])(EtCp)* + H*", "rev-vdW-DF2": [-1.03, 0.49, 9.1, 9.8, 10.3], "r²SCAN+rVV10": [-1.14, 0.53, 8.7, 9.5, 10.1], "optB88-vdW": [-1.02, 0.55, 8.5, 9.3, 9.9], "RPBE": [-0.86, 0.51, 8.9, 9.7, 10.2], "bonds_at_the_saddle": "C–H 1.53 Å", "log10_prefactor": 14.1}, {"step": "Rh(cyclo[CH2CH2CHCHCH2CHCHCH])(EtCp)* → Rh(EtCp)* + cyclo[CH2CH2CHCHCH2CHCHCH]*", "rev-vdW-DF2": [-0.98, 0.83, 4.5, 6.0, 7.1], "r²SCAN+rVV10": [-1.05, 0.85, 4.3, 5.9, 7.0], "optB88-vdW": [-1.0, 0.76, 5.2, 6.7, 7.7], "RPBE": [-1.53, 0.68, 6.0, 7.3, 8.2], "bonds_at_the_saddle": "Rh–C 3.12 Å", "log10_prefactor": 13.3}, {"step": "cyclo[CH2CH2CHCHCH2CHCHCH]* → cyclo[CCH2CH2CHCHCH2CHCH]* + H*", "rev-vdW-DF2": [-0.28, 0.34, 10.6, 11.0, 11.3], "r²SCAN+rVV10": [-0.32, 0.34, 10.6, 11.0, 11.3], "optB88-vdW": [-0.14, 0.5, 8.9, 9.6, 10.1], "RPBE": [-0.19, 0.47, 9.3, 9.9, 10.3], "bonds_at_the_saddle": "C–H 1.56 Å", "log10_prefactor": 14.0}, {"step": "cyclo[CCH2CH2CHCHCH2CHCH]* → cyclo[CCCH2CH2CHCHCH2CH]* + H*", "rev-vdW-DF2": [-0.18, 0.6, 8.4, 9.3, 9.9], "r²SCAN+rVV10": [-0.33, 0.52, 9.2, 10.0, 10.5], "optB88-vdW": [-0.11, 0.72, 7.1, 8.2, 9.0], "RPBE": [0.06, 0.88, 5.5, 6.9, 7.9], "bonds_at_the_saddle": "C–H 1.49 Å", "log10_prefactor": 14.6}, {"step": "cyclo[CCCH2CH2CHCHCH2CH]* → cyclo[CCCH2CH2CCHCH2CH]* + H*", "rev-vdW-DF2": [0.33, 0.77, 6.7, 7.9, 8.7], "r²SCAN+rVV10": [0.29, 0.78, 6.7, 7.8, 8.7], "optB88-vdW": [0.39, 0.84, 6.0, 7.3, 8.2], "RPBE": [0.49, 0.94, 4.9, 6.4, 7.5], "bonds_at_the_saddle": "C–H 1.72 Å", "log10_prefactor": 14.7}, {"step": "Rh(EtCp)* → Rh(cyclo[C(CHCH3)CHCHCHCH])* + H*", "rev-vdW-DF2": [-0.35, 0.57, 8.2, 9.1, 9.7], "r²SCAN+rVV10": [-0.44, 0.57, 8.2, 9.0, 9.6], "optB88-vdW": [-0.27, 0.65, 7.4, 8.3, 9.1], "RPBE": [-0.13, 0.58, 8.1, 8.9, 9.6], "bonds_at_the_saddle": "C–H 1.43 Å", "log10_prefactor": 14.0}, {"step": "cyclo[CCCH2CH2CCHCH2CH]* → cyclo[CCCH2CH2CCCH2CH]* + H*", "rev-vdW-DF2": [-0.66, 0.28, 11.2, 11.5, 11.7], "r²SCAN+rVV10": [-0.75, 0.28, 11.2, 11.5, 11.7], "optB88-vdW": [-0.57, 0.39, 10.0, 10.5, 10.9], "RPBE": [-0.41, 0.56, 8.2, 9.1, 9.6], "bonds_at_the_saddle": "C–H 1.57 Å", "log10_prefactor": 14.0}, {"step": "Rh(cyclo[C(CHCH3)CHCHCHCH])* → Rh* + cyclo[C(CHCH3)CHCHCHCH]*", "rev-vdW-DF2": [0.1, 0.47, 8.1, 9.0, 9.6], "r²SCAN+rVV10": [0.11, 0.48, 8.1, 8.9, 9.5], "optB88-vdW": [0.07, 0.46, 8.3, 9.1, 9.7], "RPBE": [0.23, 0.53, 7.5, 8.5, 9.1], "bonds_at_the_saddle": "Rh–C 2.89 Å", "log10_prefactor": 13.2}, {"step": "cyclo[CCCH2CH2CCCH2CH]* → cyclo[CCCH2CHCCCHCH2]* + H*", "rev-vdW-DF2": [-0.08, 0.67, 7.1, 8.2, 8.9], "r²SCAN+rVV10": [-0.11, 0.69, 7.0, 8.0, 8.8], "optB88-vdW": [-0.02, 0.76, 6.1, 7.3, 8.2], "RPBE": [0.06, 0.82, 5.5, 6.8, 7.8], "bonds_at_the_saddle": "C–H 1.58 Å", "log10_prefactor": 14.1}, {"step": "cyclo[CCCH2CHCCCHCH2]* → CCHCH2CCCH2CHC*", "rev-vdW-DF2": [-0.37, 0.92, 4.0, 5.6, 6.8], "r²SCAN+rVV10": [-0.47, 0.91, 4.1, 5.7, 6.9], "optB88-vdW": [-0.29, 0.95, 3.6, 5.4, 6.6], "RPBE": [-0.28, 0.92, 3.9, 5.6, 6.8], "bonds_at_the_saddle": "C–C 1.94 Å", "log10_prefactor": 13.7}, {"step": "cyclo[C(CHCH3)CHCHCHCH]* → cyclo[C(CHCH2)CHCHCHCH]* + H*", "rev-vdW-DF2": [-0.35, 0.35, 9.9, 10.3, 10.7], "r²SCAN+rVV10": [-0.42, 0.31, 10.3, 10.7, 11.0], "optB88-vdW": [-0.28, 0.47, 8.6, 9.3, 9.8], "RPBE": [-0.34, 0.44, 9.0, 9.6, 10.0], "bonds_at_the_saddle": "C–H 1.37 Å", "log10_prefactor": 13.4}, {"step": "cyclo[C(CHCH2)CHCHCHCH]* → cyclo[C(CHCH)CHCHCHCH]* + H*", "rev-vdW-DF2": [0.24, 0.75, 6.3, 7.5, 8.3], "r²SCAN+rVV10": [0.16, 0.74, 6.3, 7.5, 8.3], "optB88-vdW": [0.36, 0.85, 5.2, 6.5, 7.5], "RPBE": [0.54, 0.96, 4.0, 5.5, 6.6], "bonds_at_the_saddle": "C–H 1.64 Å", "log10_prefactor": 14.0}, {"step": "CCHCH2CCCH2CHC* → CCHCH2CCCHCHC* + H*", "rev-vdW-DF2": [-0.51, 0.56, 8.4, 9.3, 9.9], "r²SCAN+rVV10": [-0.62, 0.53, 8.8, 9.6, 10.1], "optB88-vdW": [-0.47, 0.63, 7.6, 8.6, 9.3], "RPBE": [-0.52, 0.56, 8.4, 9.3, 9.9], "bonds_at_the_saddle": "C–H 1.52 Å", "log10_prefactor": 14.2}, {"step": "cyclo[C(CHCH)CHCHCHCH]* → cyclo[C(CHCH)CCHCHCH]* + H*", "rev-vdW-DF2": [-0.11, 0.56, 9.0, 9.8, 10.3], "r²SCAN+rVV10": [-0.25, 0.49, 9.7, 10.4, 10.8], "optB88-vdW": [0.03, 0.7, 7.4, 8.5, 9.2], "RPBE": [0.29, 0.95, 4.8, 6.3, 7.4], "bonds_at_the_saddle": "C–H 1.58 Å", "log10_prefactor": 14.7}, {"step": "CCHCH2CCCHCHC* → CCH2CHC* + CCHCHC*", "rev-vdW-DF2": [-0.07, 1.6, -3.7, -0.7, 1.4], "r²SCAN+rVV10": [-0.24, 1.55, -3.2, -0.3, 1.7], "optB88-vdW": [0.0, 1.69, -4.6, -1.5, 0.7], "RPBE": [-0.09, 1.65, -4.2, -1.1, 1.0], "bonds_at_the_saddle": "C–C 1.97 Å", "log10_prefactor": 13.4}, {"step": "cyclo[C(CHCH)CCHCHCH]* → cyclo[C(CHC)CCHCHCH]* + H*", "rev-vdW-DF2": [-0.07, 0.6, 7.8, 8.8, 9.5], "r²SCAN+rVV10": [-0.16, 0.6, 7.9, 8.8, 9.5], "optB88-vdW": [-0.02, 0.67, 7.1, 8.2, 8.9], "RPBE": [-0.14, 0.54, 8.5, 9.3, 9.9], "bonds_at_the_saddle": "C–H 1.60 Å", "log10_prefactor": 14.0}, {"step": "cyclo[C(CHC)CCHCHCH]* → cyclo[C(CHC)CCCHCH]* + H*", "rev-vdW-DF2": [0.11, 0.68, 7.3, 8.3, 9.1], "r²SCAN+rVV10": [0.11, 0.73, 6.8, 7.9, 8.7], "optB88-vdW": [0.16, 0.75, 6.5, 7.7, 8.5], "RPBE": [0.15, 0.73, 6.7, 7.9, 8.7], "bonds_at_the_saddle": "C–H 1.57 Å", "log10_prefactor": 14.3}, {"step": "cyclo[C(CHC)CCCHCH]* → CCHCHC(C)CHC*", "rev-vdW-DF2": [-0.38, 0.5, 8.5, 9.3, 9.9], "r²SCAN+rVV10": [-0.46, 0.55, 8.0, 8.9, 9.5], "optB88-vdW": [-0.39, 0.56, 7.9, 8.8, 9.5], "RPBE": [-0.37, 0.55, 8.0, 8.9, 9.5], "bonds_at_the_saddle": "C–C 1.86 Å", "log10_prefactor": 13.7}, {"step": "CCHCHC(C)CHC* → CCHCHCC* + CHC*", "rev-vdW-DF2": [-0.45, 1.13, 2.1, 4.1, 5.5], "r²SCAN+rVV10": [-0.55, 1.18, 1.5, 3.6, 5.1], "optB88-vdW": [-0.35, 1.21, 1.1, 3.3, 4.8], "RPBE": [-0.42, 1.2, 1.3, 3.4, 4.9], "bonds_at_the_saddle": "C–C 2.04 Å", "log10_prefactor": 14.0}, {"step": "CCH2CHC* → CCHCHC* + H*", "rev-vdW-DF2": [-0.33, 0.63, 8.0, 8.9, 9.6], "r²SCAN+rVV10": [-0.41, 0.62, 8.1, 9.0, 9.6], "optB88-vdW": [-0.25, 0.74, 6.9, 8.0, 8.7], "RPBE": [-0.19, 0.75, 6.7, 7.8, 8.6], "bonds_at_the_saddle": "C–H 1.41 Å", "log10_prefactor": 14.4}, {"step": "CHC* → C2* + H*", "rev-vdW-DF2": [0.39, 1.05, 3.4, 5.1, 6.4], "r²SCAN+rVV10": [0.32, 1.05, 3.4, 5.2, 6.4], "optB88-vdW": [0.44, 1.11, 2.7, 4.6, 5.9], "RPBE": [0.48, 1.13, 2.5, 4.5, 5.8], "bonds_at_the_saddle": "C–H 1.56 Å", "log10_prefactor": 14.4}, {"step": "C2* → 2 C*", "rev-vdW-DF2": [-0.57, 1.45, -1.9, 0.8, 2.6], "r²SCAN+rVV10": [-0.72, 1.53, -2.7, 0.1, 2.0], "optB88-vdW": [-0.42, 1.48, -2.2, 0.5, 2.3], "RPBE": [-0.5, 1.4, -1.4, 1.2, 2.9], "bonds_at_the_saddle": "C–C 1.93 Å", "log10_prefactor": 13.5}, {"step": "CCHCHC* + C* → CCHCHCC*", "times": "2", "rev-vdW-DF2": [0.3, 1.61, -3.7, -0.7, 1.4], "r²SCAN+rVV10": [0.46, 1.79, -5.6, -2.3, 0.0], "optB88-vdW": [0.18, 1.58, -3.4, -0.5, 1.6], "RPBE": [0.21, 1.61, -3.7, -0.7, 1.4], "bonds_at_the_saddle": "C–C 2.03 Å", "log10_prefactor": 13.4}, {"step": "2 H* → H2*, with no saddle by assumption", "times": "15/2", "note": "Many starts of H2* fell apart as they relaxed on the learned potential PET-MAD, so the simulation lets it split and rejoin with no saddle, beside any path that has one. DFT didn't test that.", "reaction_energy_eV": {"rev-vdW-DF2": 0.54, "r²SCAN+rVV10": 0.6, "optB88-vdW": 0.52, "RPBE": 0.48}}, {"step": "H2* → H2(g)", "times": "15/2", "rev-vdW-DF2": [0.59, 0.59, 8.3, 9.3, 10.0], "r²SCAN+rVV10": [0.75, 0.75, 6.5, 7.8, 8.7], "optB88-vdW": [0.52, 0.52, 9.0, 9.8, 10.4], "RPBE": [0.38, 0.38, 10.5, 11.1, 11.5], "log10_prefactor": 14.4}, {"step": "Rh* → Rh(s)", "reaction_energy_eV": {"rev-vdW-DF2": -0.4, "r²SCAN+rVV10": -0.39, "optB88-vdW": -0.38, "RPBE": -0.34}}]}, {"dose": "HCOOH", "sum": "3 CCHCHCC* + 30 HCOOH(g) → 45 CO(g) + 18 H2(g) + 15 H2O(g)", "steps": [{"step": "CCHCHCC* → CCHCHC* + C*", "times": "3", "rev-vdW-DF2": [-0.3, 1.31, -0.2, 2.2, 3.9], "r²SCAN+rVV10": [-0.46, 1.33, -0.4, 2.0, 3.7], "optB88-vdW": [-0.18, 1.4, -1.1, 1.4, 3.2], "RPBE": [-0.21, 1.4, -1.1, 1.4, 3.2], "bonds_at_the_saddle": "C–C 2.03 Å", "log10_prefactor": 13.7}, {"step": "CCHCHC* → CCHCC* + H*", "times": "3", "rev-vdW-DF2": [0.57, 1.16, 3.1, 5.0, 6.3], "r²SCAN+rVV10": [0.58, 1.22, 2.5, 4.5, 5.9], "optB88-vdW": [0.7, 1.3, 1.6, 3.7, 5.2], "RPBE": [0.71, 1.31, 1.5, 3.6, 5.2], "bonds_at_the_saddle": "C–H 1.64 Å", "log10_prefactor": 15.2}, {"step": "HCOOH(g) → HCOOH*", "times": "30", "rev-vdW-DF2": [-1.0, 0.0, 5.1, 5.0, 5.0], "r²SCAN+rVV10": [-1.19, 0.0, 5.1, 5.0, 5.0], "optB88-vdW": [-1.03, 0.0, 5.1, 5.0, 5.0], "RPBE": [-0.38, 0.0, 5.1, 4.9, 4.6]}, {"step": "CCHCC* → CCHC* + C*", "times": "3", "rev-vdW-DF2": [-0.58, 0.91, 3.8, 5.4, 6.6], "r²SCAN+rVV10": [-0.74, 0.92, 3.6, 5.3, 6.5], "optB88-vdW": [-0.57, 0.94, 3.4, 5.2, 6.4], "RPBE": [-0.64, 0.88, 4.0, 5.7, 6.8], "bonds_at_the_saddle": "C–C 1.96 Å", "log10_prefactor": 13.4}, {"step": "HCOOH* → COOH* + H*", "times": "30", "rev-vdW-DF2": [-0.56, 0.16, 11.6, 11.7, 11.8], "r²SCAN+rVV10": [-0.69, 0.08, 12.4, 12.3, 12.3], "optB88-vdW": [-0.51, 0.23, 10.8, 11.0, 11.2], "RPBE": [-0.49, 0.25, 10.6, 10.9, 11.1], "bonds_at_the_saddle": "C–H 1.37 Å", "log10_prefactor": 13.1}, {"step": "CCHC* → CHC* + C*", "times": "3", "rev-vdW-DF2": [-0.89, 1.06, 2.3, 4.2, 5.6], "r²SCAN+rVV10": [-1.07, 1.0, 3.0, 4.8, 6.0], "optB88-vdW": [-0.8, 1.21, 0.8, 2.9, 4.5], "RPBE": [-0.83, 1.16, 1.3, 3.4, 4.9], "bonds_at_the_saddle": "C–C 1.80 Å", "log10_prefactor": 13.6}, {"step": "COOH* → CO* + OH*", "times": "30", "rev-vdW-DF2": [-0.97, 0.51, 8.6, 9.5, 10.2], "r²SCAN+rVV10": [-1.05, 0.56, 8.1, 9.1, 9.8], "optB88-vdW": [-0.99, 0.46, 9.1, 9.9, 10.5], "RPBE": [-0.92, 0.47, 9.0, 9.9, 10.4], "bonds_at_the_saddle": "C–O 1.74 Å", "log10_prefactor": 14.0}, {"step": "CHC* → CH* + C*", "times": "3", "rev-vdW-DF2": [-0.02, 1.45, -1.7, 0.9, 2.8], "r²SCAN+rVV10": [-0.16, 1.52, -2.4, 0.3, 2.3], "optB88-vdW": [0.11, 1.52, -2.4, 0.3, 2.3], "RPBE": [0.09, 1.49, -2.1, 0.6, 2.5], "bonds_at_the_saddle": "C–C 1.91 Å", "log10_prefactor": 13.7}, {"step": "CH* → C* + H*", "times": "3", "rev-vdW-DF2": [-0.16, 0.72, 6.8, 7.9, 8.7], "r²SCAN+rVV10": [-0.24, 0.72, 6.8, 7.9, 8.7], "optB88-vdW": [-0.09, 0.81, 5.8, 7.1, 8.0], "RPBE": [-0.11, 0.77, 6.2, 7.5, 8.3], "bonds_at_the_saddle": "C–H 1.37 Å", "log10_prefactor": 14.2}, {"step": "2 OH* → H2O* + O*", "times": "15", "rev-vdW-DF2": [0.6, 0.68, 6.3, 7.4, 8.1], "r²SCAN+rVV10": [0.72, 0.75, 5.6, 6.7, 7.6], "optB88-vdW": [0.62, 0.68, 6.3, 7.3, 8.1], "RPBE": [0.54, 0.8, 5.0, 6.3, 7.2], "bonds_at_the_saddle": "O–H 1.30 Å, H–O 1.16 Å", "log10_prefactor": 13.3}, {"step": "H2O* → H2O(g)", "times": "15", "rev-vdW-DF2": [0.65, 0.65, 8.3, 9.4, 10.0], "r²SCAN+rVV10": [0.8, 0.8, 6.8, 8.1, 8.9], "optB88-vdW": [0.65, 0.65, 8.3, 9.3, 10.0], "RPBE": [0.23, 0.23, 12.8, 13.0, 13.1], "log10_prefactor": 15.1}, {"step": "C* + O* → CO*", "times": "15", "rev-vdW-DF2": [-0.45, 1.25, -0.7, 1.6, 3.3], "r²SCAN+rVV10": [-0.34, 1.33, -1.5, 1.0, 2.7], "optB88-vdW": [-0.59, 1.19, 0.0, 2.2, 3.7], "RPBE": [-0.75, 1.32, -1.4, 1.0, 2.8], "bonds_at_the_saddle": "C–O 2.04 Å", "log10_prefactor": 12.7}, {"step": "CO* → CO(g)", "times": "45", "rev-vdW-DF2": [2.17, 2.17, -6.7, -2.8, -0.1], "r²SCAN+rVV10": [2.37, 2.37, -8.8, -4.5, -1.6], "optB88-vdW": [2.11, 2.11, -6.1, -2.3, 0.3], "RPBE": [1.76, 1.76, -2.3, 0.9, 3.0], "log10_prefactor": 16.3}, {"step": "2 H* → H2*, with no saddle by assumption", "times": "18", "values": "as above"}, {"step": "H2* → H2(g)", "times": "18", "values": "as above"}]}]}, "competing_reactions": {"fastest_steps_of_each_reactant_and_ligand": {"Rh(EtCp)(cod)*": [{"step": "Rh(EtCp)(cod)* → Rh(cyclo[CH2CH2CHCHCH2CHCHCH])(EtCp)* + H*", "values": "as above"}, {"step": "Rh(EtCp)(cod)* → Rh(cyclo[CCH2CH2CHCHCH2CH2CH])(EtCp)* + H*", "rev-vdW-DF2": [-1.4, 0.47, 8.9, 9.6, 10.1], "r²SCAN+rVV10": [-1.54, 0.46, 9.1, 9.8, 10.3], "optB88-vdW": [-1.29, 0.55, 8.1, 8.9, 9.5], "RPBE": [-1.49, 0.61, 7.5, 8.4, 9.1], "bonds_at_the_saddle": "C–H 1.57 Å", "log10_prefactor": 13.8}, {"step": "Rh(EtCp)(cod)* → Rh(cod)* + (EtCp)*", "rev-vdW-DF2": [-1.69, 0.45, 8.8, 9.6, 10.1], "r²SCAN+rVV10": [-1.73, 0.51, 8.2, 9.1, 9.7], "optB88-vdW": [-1.74, 0.47, 8.6, 9.4, 10.0], "RPBE": [-2.4, 0.39, 9.4, 10.1, 10.6], "bonds_at_the_saddle": "Rh–C 2.27 Å", "log10_prefactor": 13.5}, {"step": "Rh(EtCp)(cod)* → Rh(EtCp)(cod)(g)", "rev-vdW-DF2": [3.24, 3.24, -16.5, -10.3, -6.0], "r²SCAN+rVV10": [3.89, 3.89, -23.3, -16.0, -10.8], "optB88-vdW": [3.16, 3.16, -15.6, -9.6, -5.4], "RPBE": [-0.31, 0.0, 13.0, 13.1, 13.1], "log10_prefactor": 18.2}], "HCOOH*": [{"step": "HCOOH* → COOH* + H*", "values": "as above"}, {"step": "HCOOH* → HCOO* + H*", "rev-vdW-DF2": [-0.83, 0.37, 10.5, 10.9, 11.1], "r²SCAN+rVV10": [-0.97, 0.32, 11.0, 11.3, 11.5], "optB88-vdW": [-0.83, 0.38, 10.4, 10.8, 11.1], "RPBE": [-0.75, 0.57, 8.4, 9.1, 9.7], "bonds_at_the_saddle": "O–H 1.40 Å", "log10_prefactor": 14.1}, {"step": "HCOOH* → HCOOH(g)", "rev-vdW-DF2": [1.0, 1.0, 6.0, 7.8, 8.9], "r²SCAN+rVV10": [1.19, 1.19, 3.9, 6.0, 7.5], "optB88-vdW": [1.03, 1.03, 5.7, 7.5, 8.7], "RPBE": [0.38, 0.38, 12.6, 13.1, 13.1], "log10_prefactor": 16.5}], "(EtCp)*": [{"step": "(EtCp)* → cyclo[C(CHCH3)CHCHCHCH]* + H*", "rev-vdW-DF2": [-0.36, 0.36, 10.0, 10.5, 10.8], "r²SCAN+rVV10": [-0.47, 0.31, 10.5, 10.9, 11.2], "optB88-vdW": [-0.31, 0.44, 9.1, 9.8, 10.2], "RPBE": [-0.02, 0.5, 8.5, 9.3, 9.8], "bonds_at_the_saddle": "C–H 1.42 Å", "log10_prefactor": 13.6}], "cod*": [{"step": "cod* → cyclo[CH2CH2CHCHCH2CHCHCH]* + H*", "rev-vdW-DF2": [-0.4, 0.34, 10.2, 10.6, 10.9], "r²SCAN+rVV10": [-0.5, 0.29, 10.7, 11.0, 11.2], "optB88-vdW": [-0.35, 0.43, 9.2, 9.8, 10.2], "RPBE": [-0.14, 0.59, 7.5, 8.4, 9.0], "bonds_at_the_saddle": "C–H 1.37 Å", "log10_prefactor": 13.6}, {"step": "cod* → cyclo[CCH2CH2CHCHCH2CH2CH]* + H*", "rev-vdW-DF2": [-0.22, 0.4, 9.7, 10.2, 10.6], "r²SCAN+rVV10": [-0.31, 0.39, 9.8, 10.3, 10.6], "optB88-vdW": [-0.05, 0.56, 8.0, 8.8, 9.4], "RPBE": [0.02, 0.67, 6.9, 7.8, 8.5], "bonds_at_the_saddle": "C–H 1.57 Å", "log10_prefactor": 13.8}, {"step": "cod* → cod(g)", "rev-vdW-DF2": [2.73, 2.73, -10.5, -5.5, -2.0], "r²SCAN+rVV10": [3.17, 3.17, -15.2, -9.4, -5.3], "optB88-vdW": [2.69, 2.69, -10.1, -5.2, -1.7], "RPBE": [0.95, 0.95, 8.3, 10.1, 11.2], "log10_prefactor": 18.5}]}, "the_precursor_alone": {"about": "One dose and purge of the precursor on the clean face at 400 °C, in rev-vdW-DF2's simulation.", "gases_given_off_less_taken_up_per_nm2": {"H2(g)": 9.7, "Rh(EtCp)(cod)(g)": -1.2, "cod(g)": 0.0068}, "left_on_each_nm2": {"CCHCHCC*": 2.5, "CCHCC*": 0.9, "C*": 0.82, "C2*": 0.48, "CCHC*": 0.14}, "one_of_its_routes": "Rh(EtCp)(cod)(g) → Rh(s) + 3 CCHCHCC* + 15/2 H2(g)", "steps": [{"step": "Rh(EtCp)(cod)(g) → Rh(EtCp)(cod)*", "values": "as above"}, {"step": "Rh(EtCp)(cod)* → Rh(cyclo[CH2CH2CHCHCH2CHCHCH])(EtCp)* + H*", "values": "as above"}, {"step": "Rh(cyclo[CH2CH2CHCHCH2CHCHCH])(EtCp)* → Rh(EtCp)* + cyclo[CH2CH2CHCHCH2CHCHCH]*", "values": "as above"}, {"step": "cyclo[CH2CH2CHCHCH2CHCHCH]* → cyclo[CCH2CH2CHCHCH2CHCH]* + H*", "values": "as above"}, {"step": "cyclo[CCH2CH2CHCHCH2CHCH]* → cyclo[CCCH2CH2CHCHCH2CH]* + H*", "values": "as above"}, {"step": "cyclo[CCCH2CH2CHCHCH2CH]* → cyclo[CCCH2CH2CCHCH2CH]* + H*", "values": "as above"}, {"step": "Rh(EtCp)* → Rh(cyclo[C(CHCH3)CHCHCHCH])* + H*", "values": "as above"}, {"step": "cyclo[CCCH2CH2CCHCH2CH]* → cyclo[CCCH2CH2CCCH2CH]* + H*", "values": "as above"}, {"step": "Rh(cyclo[C(CHCH3)CHCHCHCH])* → Rh* + cyclo[C(CHCH3)CHCHCHCH]*", "values": "as above"}, {"step": "cyclo[CCCH2CH2CCCH2CH]* → cyclo[CCCH2CHCCCHCH2]* + H*", "values": "as above"}, {"step": "cyclo[CCCH2CHCCCHCH2]* → CCHCH2CCCH2CHC*", "values": "as above"}, {"step": "cyclo[C(CHCH3)CHCHCHCH]* → cyclo[C(CHCH2)CHCHCHCH]* + H*", "values": "as above"}, {"step": "cyclo[C(CHCH2)CHCHCHCH]* → cyclo[C(CHCH)CHCHCHCH]* + H*", "values": "as above"}, {"step": "CCHCH2CCCH2CHC* → CCHCH2CCCHCHC* + H*", "values": "as above"}, {"step": "cyclo[C(CHCH)CHCHCHCH]* → cyclo[C(CHCH)CCHCHCH]* + H*", "values": "as above"}, {"step": "CCHCH2CCCHCHC* → CCH2CHC* + CCHCHC*", "values": "as above"}, {"step": "cyclo[C(CHCH)CCHCHCH]* → cyclo[C(CHC)CCHCHCH]* + H*", "values": "as above"}, {"step": "cyclo[C(CHC)CCHCHCH]* → cyclo[C(CHC)CCCHCH]* + H*", "values": "as above"}, {"step": "cyclo[C(CHC)CCCHCH]* → CCHCHC(C)CHC*", "values": "as above"}, {"step": "CCHCHC(C)CHC* → CCHCHCC* + CHC*", "values": "as above"}, {"step": "CCH2CHC* → CCHCHC* + H*", "values": "as above"}, {"step": "CHC* → C2* + H*", "values": "as above"}, {"step": "C2* → 2 C*", "values": "as above"}, {"step": "CCHCHC* + C* → CCHCHCC*", "times": "2", "values": "as above"}, {"step": "2 H* → H2*, with no saddle by assumption", "times": "15/2", "values": "as above"}, {"step": "H2* → H2(g)", "times": "15/2", "values": "as above"}, {"step": "Rh* → Rh(s)", "values": "as above"}]}, "by_thermodynamics": {"about": "Each reactant's most favourable overall reaction by itself or with the film, whatever its rate, among the calculated solids and this network's gases, by rev-vdW-DF2's free energy at 300 °C.", "Rh(EtCp)(cod)": {"reaction": "Rh(EtCp)(cod)(g) → Rh(s) + 39/4 C(s) + 21/4 CH4(g)", "electronic energy, and free energy at 200, 300 and 400 °C with each gas at 1 bar, in eV": {"rev-vdW-DF2": [-5.4, -8.44, -9.0, -9.54], "r²SCAN+rVV10": [-5.55, -8.59, -9.15, -9.69], "optB88-vdW": [-5.59, -8.63, -9.19, -9.73], "RPBE": [-4.87, -7.9, -8.46, -9.0]}, "agreement": "The functionals agree on the sign at 300 °C, where they differ by up to 0.73 eV, or 8% of its mean size."}, "HCOOH": {"reaction": "HCOOH(g) → 3/4 CO2(g) + 1/4 CH4(g) + 1/2 H2O(g)", "electronic energy, and free energy at 200, 300 and 400 °C with each gas at 1 bar, in eV": {"rev-vdW-DF2": [-0.48, -0.78, -0.84, -0.9], "r²SCAN+rVV10": [-0.51, -0.81, -0.87, -0.93], "optB88-vdW": [-0.5, -0.8, -0.86, -0.92], "RPBE": [-0.62, -0.92, -0.98, -1.04]}, "agreement": "The functionals agree on the sign at 300 °C, where they differ by up to 0.14 eV, or 16% of its mean size."}}, "decomposition_in_the_gas": {"method": "Single points in Gaussian bases in our DFT code, on PBE0-D3(BJ) structures, for the single steps that a search with the learned potential OrbMol-v2 found likeliest. Saddles have transition-state theory's rates, and bonds that break without one a ceiling, from rejoining at every collision. The rates are for 10 Pa of the vapour in 100 Pa of N2, and are forward ones alone, so less is lost where the products rejoin. Surfaces, chains and routes of several steps aren't counted, and can be far faster. Against 5 measured rates of silanes' and aluminium alkyls' eliminations at high pressure, the rates were off by a mean factor of 18.1 in ωB97M-V, 19.8 in PBE0-D3(BJ) and 86.0 in r²SCAN-D4. As free-energy barriers, in ωB97M-V, 8 differences between them of over 0.2 eV (0.68 on average) were 29% off, and 100% had the right sign. So ωB97M-V missed our pass mark (tenfold, with differences under 50% off and 85% right in sign). No transition metal's rate was checked, nor the slowing at low pressure. These rates aren't in the simulation.", "Rh(EtCp)(cod)": {"fastest_at_400_°C": "Rh(EtCp)(cod) → Rh(EtCp) + cod", "doubts": ["A cyclic diene can pass its hydrogens to the metal and on to another ligand, or lose them as H2, in several steps, which the total lacks.", "Some of these results are doubtful; see the notes after them."], "log10 of a ceiling on the calculated channels' forward rate per second at 200, 300 and 400 °C": {"ωB97M-V": [-15.5, -9.0, -4.5], "PBE0-D3(BJ)": [-16.2, -10.0, -5.5], "r²SCAN-D4": [-12.9, -7.2, -3.3], "ωB97M(2)": [-18.1, -11.7, -7.0]}, "notes_on_the_results": {"doubts": ["The fastest channel, Rh(EtCp)(cod) → Rh(EtCp) + cod, needs a change of spin, so its real rate may be lower by many powers of ten.", "ωB97M-V's energy of Rh(EtCp)(cod) → Rh(EtCp) + cod is 54 kJ/mol below CCSD(T)'s 402 (both electronic), so the main value is unsure."]}}, "HCOOH": {"fastest_at_400_°C": "HCOOH → H2O + CO", "log10 of the calculated channels' forward rate per second at 200, 300 and 400 °C": {"ωB97M-V": [-18.4, -13.1, -9.4], "PBE0-D3(BJ)": [-18.0, -12.8, -9.1], "r²SCAN-D4": [-16.7, -11.7, -8.2], "ωB97M(2)": [-18.3, -13.0, -9.3], "CCSD(T)": [-18.4, -13.1, -9.3]}}}}, "simulated_growth": {"about": "Simulated every 25 °C. Growth is the metal's atoms a nm² in the last cycle, and counts from 0.15. It's unlimited, as in chemical vapour deposition, if it's over 30 or if a dose of the precursor by itself still deposits over a quarter as much after 200 to 1,900 s of it, on the shared steps, which lack any traps or routes that this cycle's add. That deposit may then still be changing, by tenfold or more. What one reactant deposits otherwise is named at about that share, and etching is a net loss of the metal. Such rates assume an endless supply of gas. Self-limited growth needn't be saturated, since the cycle may clear the residues that stop a reactant by itself. A window is where growth is self-limited, the metal's share of the deposit is within 9 at.% of the film's, the precursor doesn't go on depositing with its residues, and no foreign solid is named. One is named only if it's favoured at the end of every dose (in unlimited growth, of the precursor's), among the elements and the incomplete set of compounds, nearly all binary, that were calculated. The face also has to hold over one atom a nm² of each of its foreign elements, even if only in whole ligands, so a solid may be favoured within a window too. Of several, the one that gains most for each of its atoms is named, though another may be more stable. Where the cycles swing, and no solid passes that test in all of them, one that passes it in over half of them is named. Wherever growth passed those tests as self-limited, up to five cycles were also run with the precursor's dose 100 times as long, and likewise with that of any co-reactant with Al or Zn. The precursor's part of a deposit is its metal, and that co-reactant's is all the rest. Unless that part was then under 4.5 atoms a nm², or under 7.5 times the usual growth, whole runs followed with the dose 10 and 100 times as long, and one that swings gives its mean. A rise from one length to the next is steep if each usual dose's length adds over 0.15 atoms a nm², and over a quarter of the usual growth. Growth doesn't count as self-limited where that part passes 45 atoms a nm² (80 for the precursor on a metal, with a co-reactant of Si or B, or with one of Al or Zn where the precursor alone deposits under 0.15) with or after a steep rise, even if it then levels off. Where the hundredfold dose gave under 45, but over 13.5 and over 22.5 times the usual growth, a dose 1,000 times as long was run too, which counts only if its own rise is steep. All those runs start from the clean face, which a longer dose can poison sooner, so a rise can be missed. The amounts are given up to 400 °C, and not for the further runs. All four functionals put every checked deposition from a halide, a carbonyl or RuO4 too far uphill, by about half of its enthalpy's mean size, so a lack of growth, or etching, may be false even where they agree.", "doubt": "In the model all sites are alike, and each fragment and top has the best place that was found, so on this face every site can act as the step's edge, and the terraces have no paths of their own. As the precursor lands, a ligand already lets go of much of its hold on the metal, so its binding includes that, and its first barriers aren't those of the whole molecule. Whether a search finds such a form is partly chance, and can make similar precursors' binding differ by over 2 eV. The precursor's carbon has no sink in the model's main runs, so any that stays shuts the face, and limits the growth by assumption. A lack of deposition by the precursor alone, or a window's upper end, is therefore no sign that it's stable. In the other limit, if its carbon can also become graphite with no barrier, which may be too easy, the precursor alone first goes on depositing at 275 °C in rev-vdW-DF2. Only bare C atoms and chains become graphite, so any other fragments can jam the face, and delay that by over 100 K. At 375 to 400 °C in optB88-vdW the cycles don't settle, but swing, and their mean is given. Such swings need the model's uniform layer, and may not be real.", "rev-vdW-DF2": {"outcomes": {"50 to 250 °C": "no growth of Rh, with solid C favoured", "275 to 325 °C": "self-limited growth, with solid C favoured", "350 to 650 °C": "self-limited growth"}, "°C": [100, 150, 200, 250, 300, 350, 400], "Rh in a cycle": [0, 0, 0, 0.0068, 0.49, 1.2, 1.2], "Rh from the precursor alone, with no sink for its carbon": [0, 0, 0, 0, 0, 0, 0], "Rh from the precursor alone, if its residues can form solids, and its carbon graphite, with no barrier": [0, 0, 0, 0, 1.8, 2.1, 7.0], "where_the_layer_swings_from_cycle_to_cycle_so_that_the_last_ones'_mean_is_given": "325 °C", "C left in broken ligands by its first dose": [20, 21, 21, 21, 20, 19, 18], "at_250_°C_where_the_cycles_give_no_growth": {"left_on_each_nm2": {"CCHC*": 4.8, "O*": 1.2, "CCHCHCC*": 0.35, "CHCHC*": 0.078}, "most_limiting_step": "H2* → H2(g), in the dose and purge of HCOOH. Its barrier on the bare face is 0.59 eV. Made ten times faster both ways, it raises the growth a few cycles later from 0.0067 to 0.044, the most of 46 tried that pile up no residue. Over the last 20 of 200 more cycles the mean growth is 0.056 with that haste, and 0.0065 without."}}, "r²SCAN+rVV10": {"outcomes": {"50 to 300 °C": "no growth of Rh, with solid C favoured", "325 to 375 °C": "self-limited growth, with solid C favoured", "400 to 650 °C": "self-limited growth"}, "°C": [100, 150, 200, 250, 300, 350, 400], "Rh in a cycle": [0, 0, 0, 0, 0.14, 0.53, 1.2], "Rh from the precursor alone, with no sink for its carbon": [0, 0, 0, 0, 0, 0, 0], "Rh from the precursor alone, if its residues can form solids, and its carbon graphite, with no barrier": [0, 0, 0, 0, 1.5, 1.7, 2.8], "still_changing_in_the_last_cycle": "250 °C", "C left in broken ligands by its first dose": [20, 21, 21, 21, 21, 20, 20], "at_300_°C_where_the_cycles_give_no_growth": {"left_on_each_nm2": {"CCHC*": 2.6, "CCHCHCC*": 0.92, "C2*": 0.8, "CCHCHC*": 0.19}, "most_limiting_step": "H2* → H2(g), in the dose and purge of HCOOH. Its barrier on the bare face is 0.75 eV. Made ten times faster both ways, it raises the growth a few cycles later from 0.14 to 0.23, the most of 39 tried that pile up no residue. Over the last 20 of 200 more cycles the mean growth is 0.22 with that haste, and 0.14 without."}}, "optB88-vdW": {"outcomes": {"50 to 275 °C": "no growth of Rh, with solid C favoured", "300 to 350 °C": "self-limited growth, with solid C favoured", "375 to 650 °C": "self-limited growth"}, "°C": [100, 150, 200, 250, 300, 350, 400], "Rh in a cycle": [0, 0, 0, 0, 0.46, 1.2, 1.2], "Rh from the precursor alone, with no sink for its carbon": [0, 0, 0, 0, 0, 0, 0], "Rh from the precursor alone, if its residues can form solids, and its carbon graphite, with no barrier": [0, 0, 0, 0, 1.7, 2.2, 3.2], "where_the_layer_swings_from_cycle_to_cycle_so_that_the_last_ones'_mean_is_given": "375 to 400 °C", "C left in broken ligands by its first dose": [21, 21, 21, 21, 21, 21, 20], "at_275_°C_where_the_cycles_give_no_growth": {"left_on_each_nm2": {"CCHC*": 4.2, "O*": 0.94, "CCHCHCC*": 0.48, "C2*": 0.23}, "most_limiting_step": "CCHC* → CHC* + C*, in the dose and purge of HCOOH. Its barrier on the bare face is 1.21 eV. Made ten times faster both ways, it raises the growth a few cycles later from 0.062 to 0.17, the most of 50 tried that pile up no residue. Over the last 20 of 200 more cycles the mean growth is 0.14 with that haste, and 0.062 without."}}, "RPBE": {"outcomes": {"50 to 650 °C": "no growth of Rh"}, "°C": [100, 150, 200, 250, 300, 350, 400], "Rh in a cycle": [0, 0, 0, 0, 0, 0, 0], "Rh from the precursor alone, with no sink for its carbon": [0, 0, 0, 0, 0, 0, 0], "Rh from the precursor alone, if its residues can form solids, and its carbon graphite, with no barrier": [0, 0, 0, 0, 0, 0, 0], "C left in broken ligands by its first dose": [0, 0, 0, 0, 0, 0, 0], "at_400_°C_where_the_cycles_give_no_growth": {"left_on_each_nm2": {"O*": 4.7, "Rh*": 0.079}, "most_limiting_step": "Rh(EtCp)(cod)* → Rh(cod)* + (EtCp)*, in the dose and purge of Rh(EtCp)(cod). Its barrier on the bare face is 0.39 eV. Made ten times faster both ways, it raises the growth a few cycles later from 1.7e-05 to 0.00011, the most of 58 tried that pile up no residue. Over the last 20 of 200 more cycles the mean growth is 0.00011 with that haste, and 1.7e-05 without."}}, "rev-vdW-DF2, if every adsorbate crowds every other": {"50 to 300 °C": "no growth of Rh, with solid C favoured", "325 °C": "self-limited growth, with solid C favoured", "350 to 650 °C": "self-limited growth"}}, "one_simulated_cycle": {"about": "Cycle 3 of rev-vdW-DF2's simulation at 375 °C, on each nm². Only the largest amounts are given.", "doses": [{"dose": "Rh(EtCp)(cod)", "gases_given_off_less_taken_up": {"H2(g)": 9.6, "Rh(EtCp)(cod)(g)": -1.2, "CO(g)": 0.54, "cod(g)": 0.012}, "left_after_its_purge": {"CCHCHCC*": 2.6, "CCHCC*": 0.93, "C*": 0.56, "C2*": 0.42, "CCHC*": 0.14}}, {"dose": "HCOOH", "gases_given_off_less_taken_up": {"HCOOH(g)": -86000, "CO(g)": 64000, "H2O(g)": 64000, "H2(g)": 22000, "CO2(g)": 22000}, "left_after_its_purge": {"CO*": 0.54, "C*": 0.35}}]}, "simulated_window_up_to_400_°C": {"rev-vdW-DF2": "350 to 400 °C", "r²SCAN+rVV10": "400 °C", "optB88-vdW": "375 to 400 °C", "RPBE": "none", "agreement": "The functionals disagree on whether there is one.", "rev-vdW-DF2, if every adsorbate crowds every other": "350 to 400 °C", "what the precursor's own deposition leaves of each window if its carbon can also become graphite with no barrier": {"rev-vdW-DF2": "none", "r²SCAN+rVV10": "none", "optB88-vdW": "none"}, "caveat": "Within rev-vdW-DF2's window, a long dose of the precursor by itself favours solid C. It might go on decomposing on that solid, which the model can't show, so a real window may end far lower.", "solids_within_a_cycle": "At 375 °C rev-vdW-DF2 favours solid C after Rh(EtCp)(cod), by 0.82 eV an atom. The model keeps such atoms on top, for another dose to remove, so a real film may be less pure, or that solid.", "self-limited growth, without the window's other conditions": {"rev-vdW-DF2": "275 to 400 °C", "r²SCAN+rVV10": "325 to 400 °C", "optB88-vdW": "300 to 400 °C", "RPBE": "none"}}}